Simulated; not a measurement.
{"formula": "C17H14AuClN2", "space_group": "P-1", "property": "relaxed structure and formation energy", "method": {"name": "r²SCAN+rVV10", "program": "dft", "known_error": "On molecular and organic crystals with hydrogen in our tests, none with a Hubbard U, it put 14 formation energies 0.1 eV per atom below their measured enthalpies, and made volumes 5% too small, on average. Its competing phases and elements may have used any of our builds. Put on one zero, their energies agreed within 0.13 meV per atom in nine of ten, but about one magnetic run in fifty ended in another state."}, "notes": ["The values with spin–orbit coupling rest on a further run, with no atom moved. All the others leave it out.", "The hull is built from a list of measured and predicted phases of these elements, in the same method. Most of those were relaxed by a learned potential and then loosely by DFT, which in a few left the potential's cell as it was.", "In our tests the cohesive energies of 22 transition metals missed by 0.4 eV per atom on average, and a compound carries its elements' errors in proportion.", "The formation energy leaves out zero-point energy, which matters with so much hydrogen.", "The cohesive energy is relative to free atoms, and not to free molecules.", "An organic compound can lie far above the hull and still keep, since its bonds change only over high barriers.", "The groups are judged by their atoms' distances, and leave out bonds to metals.", "A label such as N1 counts that element's sites, in the structure's order.", "The formation energy is relative to N₂ molecules, H₂ molecules, fcc Au, graphite and Cl₂ molecules.", "Our list of phases has no other structure of this formula, so none was compared.", "In a crystal of molecules, the gap in r²SCAN+rVV10 was typically 35 to 45% narrower than by G₀W₀ in our tests."], "structure": {"cell": {"a": 8.433, "b": 8.923, "c": 10.539, "alpha": 85.17, "beta": 66.95, "gamma": 88.27}, "sites": [["N", "2i", 0.0616, 0.3584, 0.2738], ["N", "2i", 0.2148, 0.247, 0.3749], ["H", "2i", 0.0415, 0.8373, 0.7727], ["H", "2i", 0.1163, 0.2197, 0.6517], ["H", "2i", 0.1392, 0.9964, 0.8822], ["H", "2i", 0.1595, 0.018, 0.3565], ["H", "2i", 0.1744, 0.0372, 0.5914], ["H", "2i", 0.2705, 0.6418, 0.6783], ["H", "2i", 0.2793, 0.2361, 0.9287], ["H", "2i", 0.3085, 0.1333, 0.6523], ["H", "2i", 0.3805, 0.3257, 0.4552], ["H", "2i", 0.427, 0.4597, 0.7717], ["H", "2i", 0.3879, 0.1658, 0.0931], ["H", "2i", 0.43, 0.1444, 0.3935], ["H", "2i", 0.4562, 0.0194, 0.8188], ["H", "2i", 0.4642, 0.6112, 0.0652], ["Au", "2i", 0.237, 0.5797, 0.3773], ["C", "2i", 0.0244, 0.5304, 0.7795], ["C", "2i", 0.0357, 0.3011, 0.917], ["C", "2i", 0.0398, 0.2056, 0.2731], ["C", "2i", 0.0564, 0.5932, 0.1362], ["C", "2i", 0.1274, 0.7886, 0.0082], ["C", "2i", 0.1366, 0.1356, 0.3366], ["C", "2i", 0.1685, 0.385, 0.3386], ["C", "2i", 0.2024, 0.547, 0.7477], ["C", "2i", 0.2075, 0.3162, 0.889], ["C", "2i", 0.2066, 0.9118, 0.922], ["C", "2i", 0.219, 0.6813, 0.0602], ["C", "2i", 0.2237, 0.1473, 0.5963], ["C", "2i", 0.2898, 0.4434, 0.8011], ["C", "2i", 0.3254, 0.2177, 0.4519], ["C", "2i", 0.3859, 0.9243, 0.8867], ["C", "2i", 0.3926, 0.6923, 0.0265], ["C", "2i", 0.4749, 0.8183, 0.9369], ["Cl", "2i", 0.3316, 0.8019, 0.4193]], "relaxed_in": "r²SCAN+rVV10", "before_relaxation": {"source": "a measured one from the Crystallography Open Database", "space_group": "P-1", "cell": {"a": 8.53, "b": 9.032, "c": 10.772, "alpha": 83.91, "beta": 67.45, "gamma": 88.61}, "sites": [["N", "2i", 0.0619, 0.3603, 0.2765], ["N", "2i", 0.2145, 0.2516, 0.3754], ["H", "2i", 0.0227, 0.8371, 0.7618], ["H", "2i", 0.139, 0.22, 0.6388], ["H", "2i", 0.146, 0.9788, 0.8858], ["H", "2i", 0.1488, 0.0385, 0.3539], ["H", "2i", 0.178, 0.061, 0.5905], ["H", "2i", 0.2583, 0.628, 0.6877], ["H", "2i", 0.2618, 0.2497, 0.9261], ["H", "2i", 0.3022, 0.138, 0.6404], ["H", "2i", 0.3785, 0.3154, 0.4537], ["H", "2i", 0.3999, 0.4618, 0.7783], ["H", "2i", 0.4134, 0.1673, 0.0893], ["H", "2i", 0.4146, 0.1559, 0.4048], ["H", "2i", 0.4409, 0.0023, 0.8272], ["H", "2i", 0.4468, 0.6224, 0.0608], ["Au", "2i", 0.2339, 0.5808, 0.376], ["C", "2i", 0.0233, 0.5296, 0.7784], ["C", "2i", 0.0346, 0.303, 0.9173], ["C", "2i", 0.043, 0.2086, 0.2755], ["C", "2i", 0.056, 0.5924, 0.1374], ["C", "2i", 0.1283, 0.7858, 0.0065], ["C", "2i", 0.1372, 0.1407, 0.3382], ["C", "2i", 0.1674, 0.3865, 0.3398], ["C", "2i", 0.1994, 0.5469, 0.7465], ["C", "2i", 0.2036, 0.318, 0.8896], ["C", "2i", 0.2055, 0.909, 0.9197], ["C", "2i", 0.2178, 0.6814, 0.06], ["C", "2i", 0.2272, 0.1543, 0.593], ["C", "2i", 0.2846, 0.446, 0.8006], ["C", "2i", 0.3254, 0.2227, 0.4509], ["C", "2i", 0.3818, 0.9213, 0.886], ["C", "2i", 0.388, 0.6926, 0.0267], ["C", "2i", 0.4702, 0.819, 0.9364], ["Cl", "2i", 0.3241, 0.8005, 0.4159]]}}, "values": {"formation_energy_eV_per_atom": 0.035, "energy_above_hull_meV_per_atom": 262, "cohesive_energy_eV_per_atom": 5.06, "band_gap_eV": 2.25, "gap_is_direct": false, "least_direct_gap_eV": 2.37, "density_g_per_cm3": 2.19, "volume_Å3_per_atom": 10.39, "magnetic_order": "none", "formation_energy_with_spin_orbit_eV_per_atom": 0.036, "band_gap_with_spin_orbit_eV": 2.24, "least_direct_gap_with_spin_orbit_eV": 2.36, "covalent_groups_of_non_metals_per_formula_unit": {"C17H14N2": 1}, "dimensions_of_bonding": 0, "is_polar": false, "nearest_neighbours_Å": {"H–C": 1.08, "C–C": 1.35, "N–C": 1.35, "Au–C": 1.97, "Au–Cl": 2.3}, "neighbours": {"N1 and N2": "3 C at 1.35 to 1.46 Å", "H1, H2, H3, H4, H5, H6, H7, H8, H9, H10, H11, H12, H13 and H14": "1 C at 1.08 to 1.09 Å", "Au": "1 C at 1.97 Å and 1 Cl at 2.30 Å (C–Au–Cl 177°)", "C1": "2 C at 1.37 and 1.41 Å and 1 N at 1.42 Å", "C2, C4, C5 and C11": "3 C at 1.37 to 1.50 Å", "C3 and C6": "1 H at 1.08 Å, 1 C at 1.35 Å and 1 N at 1.38 Å (C–C–N 107°)", "C7": "2 N at 1.35 and 1.36 Å (105° apart) and 1 Au at 1.97 Å", "C8, C9, C10, C13, C15, C16 and C17": "1 H at 1.08 to 1.09 Å and 2 C at 1.37 to 1.41 Å (C–C–C 116 to 122°)", "C12": "3 H at 1.09 Å and 1 C at 1.51 Å", "C14": "2 H at 1.09 Å (108° apart), 1 N at 1.46 Å and 1 C at 1.51 Å (N–C–C 111°)", "Cl": "1 Au at 2.30 Å"}, "lowest_mixture_of_other_formulas": [{"formula": "C", "share_of_atoms": 0.436}, {"formula": "CH4", "space_group": "I-43m", "share_of_atoms": 0.25, "formation_energy_eV_per_atom": -0.258, "structure_is_from": "the Materials Project"}, {"formula": "NH4Cl", "space_group": "P-43m", "share_of_atoms": 0.171, "formation_energy_eV_per_atom": -0.706, "structure_is_from": "the Materials Project"}, {"formula": "NH3", "space_group": "P2_13", "share_of_atoms": 0.114, "formation_energy_eV_per_atom": -0.365, "structure_is_from": "the Materials Project"}, {"formula": "Au", "share_of_atoms": 0.029}], "energy_above_that_mixture_meV_per_atom": 262}, "measured": ["Measured at 200 K: a = 8.530 Å, b = 9.032 Å, c = 10.772 Å, α = 83.91°, β = 67.45° and γ = 88.61° (Feuerstein and Breher, Dalton transactions, 2021; COD 7707640). The relaxed volume is 4.6% smaller. In the measured cell, the relaxed fractional coordinates put every atom but H within 0.09 Å of its measured place, and every H within 0.24 Å. A measured place of H is often rough, above all where it was found with X-rays, which hardly see H and put it too near the atom that it is bonded to."], "notes_on_the_results": {"notes": ["DFT reaches this structure both by itself and after a learned potential has taken the relaxation's first steps. No distortion of lower symmetry was looked for, except any that an order of spins or orbitals brings, so the crystal may be unstable against one.", "The strongest bonds, judged by their lengths, form separate AuC₁₇N₂H₁₄Cl groups, and the shortest contact between those is H–H at 2.26 Å. Between atoms other than H it is N–C at 3.39 Å.", "No moments survive from a start with parallel spins.", "The band gap is indirect, from the zone-boundary point k = (0, 0, 0.5) to the zone-boundary point k = (0.5, 0, 0). The least direct gap lies at a point near k = (−0.43, 0.31, 0.04). Here k is in the reciprocal axes of the conventional cell."]}, "run_times": {"relaxation_and_ground_state": ["The learned potential PET-MAD, first guess at the structure, which DFT may not use (70 atoms): 88 s on 4 vCPUs (AMD EPYC).", "r²SCAN+rVV10 single point, 3 runs (70 atoms): from 6 s (12 k-points) to 18 s (12 k-points, spin-polarised) on 16 vCPUs, summing to 38 s.", "r²SCAN+rVV10 relaxation, 4 runs (70 atoms): from 18 s (18 k-points, 2 steps) to 87 s (12 k-points, 14 steps) on 16 vCPUs, summing to 2.5 min.", "r²SCAN+rVV10 single point with band energies, 2 runs (70 atoms, 18 k-points): 70 s (bands at 82 k-points) and 71 s (bands at 69 k-points) on 16 vCPUs (Intel Xeon).", "r²SCAN+rVV10+SOC single point with band energies (70 atoms, 12 k-points, bands at 14 k-points): 36 s on 16 vCPUs (Intel Xeon).", "Together these used 1.7 vCPU-hours."]}}